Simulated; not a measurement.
{"formula": "Cu2ZnGeTe2S2", "space_group": "C2", "property": "Seebeck coefficient against doping and temperature", "of": {"carriers": "electrons"}, "method": {"name": "Boltzmann equation at a constant relaxation time, on r²SCAN's bands with spin–orbit coupling", "program": "The DFT code and BoltzTraP2 26.3.1", "known_error": "In our tests on 18 doped crystals with gaps under 1 eV in r²SCAN, it missed 76 measured coefficients by 24 μV/K in the median, and nine in ten by under 100."}, "notes": ["BoltzTraP2 interpolated the bands from 566 k-points that symmetry leaves distinct, and misses further points near the edges by about 2 meV.", "The undoped values hang on the gap, and the coefficient above all on the assumption that electrons and holes have the same relaxation time. At 300 K they hold only for a perfect crystal, since a real one's defects can outnumber so few carriers.", "Each mass is that of one parabolic band with as many electrons and the same conductivity or Seebeck coefficient. Those are of the electrons alone, and count the undoped crystal's own among them.", "The values without an axis are for grains of all orientations side by side. In so low a symmetry the axes are the conductivity's principal ones, which are found anew at each doping and temperature.", "While one sign of carrier conducts, the coefficient depends on how the relaxation time changes with energy, and not on its length. The second set of values has scattering in proportion to the density of states, which in doped crystals missed measurements by more, nearly always falling short, and sometimes had the wrong sign.", "The highest power factor is sought among the dopings of 10¹⁷ to 10²¹ per cm³ that give the coefficient the carriers' own sign, and leave the Fermi level within 0.5 eV of the gap.", "Doping only moves the Fermi level in the static crystal's bands, which is crude at 10²¹ per cm³. Phonon drag and polarons are left out, and whether the crystal can be so doped or so heated isn't calculated.", "The remaining notes are on the crystal's structure and ground state.", "r²SCAN puts Cu's and Ag's filled d levels too high, so such a compound's gap is typically 0.6 to 1.1 eV too narrow, and can close."], "caution": "Some of these results are doubtful; see the notes after them.", "structure": {"cell": {"a": 12.555, "b": 5.648, "c": 5.645, "beta": 115.85}, "sites": [["Cu", "4c", 0.2497, 0, 0.3055], ["Zn", "2a", 0, 0.5293, 0], ["Ge", "2b", 0, 0.964, 0.5], ["Te", "4c", 0.1364, 0.2413, 0.8805], ["S", "4c", 0.1242, 0.7493, 0.378]], "relaxed_in": "r²SCAN", "starting_structure": "a calculated one from the Open Quantum Materials Database"}, "values": {"net_doping_per_cm3": [1e+18, 1e+19, 1e+20, 1e+21], "seebeck_coefficient_microvolt_per_K": {"300 K": [-353, -195, -75, -23], "600 K": [-264, -290, -137, -50], "900 K": [-126, -200, -186, -75]}, "seebeck_coefficient_with_scattering_by_density_of_states_microvolt_per_K": {"300 K": [-202, -54, -30, 19], "600 K": [-266, -164, -58, 26], "900 K": [-196, -185, -90, 18]}, "seebeck_coefficient_by_axis_microvolt_per_K": {"best conducting": {"300 K": [-345, -199, -75, -27], "600 K": [-290, -294, -138, -56], "900 K": [-151, -217, -188, -82]}, "second": {"300 K": [-361, -192, -75, -29], "600 K": [-262, -290, -140, -60], "900 K": [-126, -202, -192, -86]}, "third": {"300 K": [-354, -194, -73, -5], "600 K": [-232, -285, -132, -21], "900 K": [-92, -174, -174, -40]}}, "conductivity_over_relaxation_time_1e18_per_ohm_m_s": {"300 K": [0.13, 1.1, 8.5, 41], "600 K": [0.24, 0.95, 7.7, 40], "900 K": [1.2, 1.5, 6.7, 37]}, "conductivity_over_relaxation_time_by_axis_1e18_per_ohm_m_s": {"best conducting": {"300 K": [0.15, 1.3, 9.8, 50], "600 K": [0.26, 1.1, 8.9, 48], "900 K": [1.3, 1.7, 7.7, 45]}, "second": {"300 K": [0.14, 1.2, 8.9, 48], "600 K": [0.25, 1.0, 8.2, 46], "900 K": [1.3, 1.6, 7.2, 43]}, "third": {"300 K": [0.11, 0.92, 6.8, 25], "600 K": [0.2, 0.76, 6.1, 24], "900 K": [0.98, 1.2, 5.1, 22]}}, "undoped_seebeck_coefficient_microvolt_per_K": {"300 K": -376, "600 K": -182, "900 K": -114}, "undoped_seebeck_coefficient_with_scattering_by_density_of_states_microvolt_per_K": {"300 K": -534, "600 K": -275, "900 K": -197}, "undoped_seebeck_coefficient_by_axis_microvolt_per_K": {"best conducting": {"300 K": -378, "600 K": -219, "900 K": -140}, "second": {"300 K": -422, "600 K": -180, "900 K": -113}, "third": {"300 K": -316, "600 K": -139, "900 K": -80}}, "undoped_conductivity_over_relaxation_time_1e18_per_ohm_m_s": {"300 K": 0.0024, "600 K": 0.2, "900 K": 1.2}, "undoped_conductivity_over_relaxation_time_by_axis_1e18_per_ohm_m_s": {"best conducting": {"300 K": 0.0026, "600 K": 0.21, "900 K": 1.3}, "second": {"300 K": 0.0025, "600 K": 0.21, "900 K": 1.2}, "third": {"300 K": 0.002, "600 K": 0.17, "900 K": 0.96}}, "undoped_carriers_of_each_sign_per_cm3": {"300 K": 1.4e+16, "600 K": 1.5e+18, "900 K": 1.1e+19}, "fermi_level_above_the_conduction_band_bottom_eV": {"300 K": [-0.03, 0.04, 0.17, 0.45], "600 K": [-0.1, -0.02, 0.14, 0.43], "900 K": [-0.1, -0.06, 0.1, 0.4]}, "conductivity_mass_in_electron_masses": {"300 K": [0.21, 0.25, 0.33, 0.68], "600 K": [0.3, 0.31, 0.37, 0.71], "900 K": [0.38, 0.38, 0.43, 0.77]}, "seebeck_mass_in_electron_masses": {"300 K": [0.33, 0.43, 0.56, 0.77], "600 K": [0.49, 0.51, 0.58, 0.85], "900 K": [0.58, 0.59, 0.63, 0.86]}, "highest_power_factor_over_relaxation_time_1e10_W_per_m_K2_s": {"300 K": 5.3, "600 K": 15, "900 K": 25}, "doping_at_that_power_factor_per_cm3": {"300 K": 4e+19, "600 K": 1e+20, "900 K": 2e+20}, "seebeck_coefficient_at_that_power_factor_microvolt_per_K": {"300 K": -121, "600 K": -133, "900 K": -139}, "gap_of_these_bands_eV": 0.33}, "ground_state": {"method": "r²SCAN", "program": "dft", "energy_above_hull_meV_per_atom": 58, "magnetic_order": "none"}, "notes_on_the_results": {"notes": ["The undoped crystal's own electrons and holes change the coefficient by 10 μV/K or more up to 10¹⁸ per cm³ at 600 K and up to 10¹⁹ at 900 K, and the second set's often at heavier doping and lower temperature too. Those values hang on the gap, and on giving electrons and holes the same relaxation time. r²SCAN usually makes a gap too narrow. HSE06 gives these bands a gap of 0.93 eV.", "The bands have a gap of 0.33 eV, against a gap of 0.38 eV without spin–orbit coupling.", "Within 0.3 eV of their bottom, the conduction bands have minima at Γ (one valley) and at the zone-boundary point k = (0.5, 0.5, −0.5) (2 valleys, 0.05 eV higher). Here k is in the reciprocal axes of the conventional cell. Valleys with a barrier of under 15 meV between them count as one."]}, "run_times": {"this_property": ["r²SCAN+SOC single point with band energies, 4 runs (8 atoms, 96 k-points): from 25 s (bands at 61 k-points) to 63 s (bands at 250 k-points) on 16 vCPUs (AMD EPYC), summing to 2.8 min.", "BoltzTraP2, band interpolation and Boltzmann transport (8 atoms, 8 bands, 566 irreducible k-points): 33 s on 4 vCPUs (AMD EPYC).", "BoltzTraP2, band interpolation and search for valleys (8 atoms, 8 bands, 566 irreducible k-points): 32 s on 4 vCPUs (AMD EPYC).", "Together these used 49 vCPU-minutes."]}}